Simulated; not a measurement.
{"formula": "ThRh2", "space_group": "P6_3/mmc", "property": "phonon-limited electrical resistivity", "method": {"name": "Harmonic phonons and their coupling to the electrons by linear response in PBEsol, with spin–orbit coupling, and then the Boltzmann equation, whose result our own script scales to the converged plasma energy", "program": "dft", "known_error": "In our tests on 16 heavy metals it gave 0.6 to 1.3 times the measured resistivities, and typically 0.85 times."}, "notes": ["The mesh of phonons stands for a supercell 12 Å wide. The electrons' smearing of 0.4 eV, with which the phonons were calculated, can hide a weak charge-density wave. For the sums over the Fermi surface, the phonons and their coupling were interpolated onto a much denser mesh.", "The resistivity that is given without an axis is the inverse of the conductivity's mean over directions, the mean free path is a mean too, and the plasma energy a root mean square.", "The wire is a square one along the best of three directions at right angles, whose walls scatter every electron diffusely. Wires in other directions may differ: in our two tests on cubic metals, they gave up to 7% more in NiAl, and about twice as much in ReO₃.", "In our tests on 19 superconductors, which were without spin–orbit coupling, λ in PBEsol missed the value inferred from experiment by a factor of 1.4 on average.", "It's in PBEsol since we don't run r²SCAN's linear response with spin–orbit coupling."], "caution": "Some of these results are doubtful; see the notes after them.", "structure": {"cell": {"a": 4.704, "c": 5.926}, "sites": [["Th", "2c", "1/3", "2/3", 0.25], ["Rh", "2a", 0, 0, 0], ["Rh", "2d", "1/3", "2/3", 0.75]], "relaxed_in": "r²SCAN", "starting_structure": "a measured one from the Crystallography Open Database"}, "values": {"resistivity_300K_microohm_cm": 65, "resistivity_by_axis_300K_microohm_cm": {"a": 60, "c": 80}, "resistivity_rise_300K_percent_per_K": 0.35, "resistivity_77K_microohm_cm": 13, "resistivity_of_8nm_wire_along_best_of_three_axes_300K_microohm_cm": 110, "current_weighted_mean_free_path_300K_nm": 9.8, "drude_lifetime_300K_fs": 20, "electronic_thermal_conductivity_by_wiedemann_franz_300K_W_per_m_K": 11, "plasma_energy_eV": 1.9, "plasma_energy_by_axis_eV": {"a": 2.0, "c": 1.7}, "root_mean_square_fermi_speed_1e6_m_per_s": 0.32, "states_of_both_spins_at_fermi_level_per_eV_per_atom": 0.26, "electron_phonon_coupling_lambda": 0.23, "transport_electron_phonon_coupling": 0.24, "phonon_energy_below_which_half_of_the_transport_coupling_lies_meV": 10, "phonon_energy_below_which_half_of_the_resistivity_at_77K_lies_meV": 9.4}, "ground_state": {"method": "r²SCAN", "program": "dft", "energy_above_hull_meV_per_atom": 16, "magnetic_order": "none"}, "notes_on_the_results": {"notes": ["The values aren't for the structure given, but for the one to which it relaxes again in PBEsol without spin–orbit coupling, where its volume is 2.8% smaller.", "In μΩ cm, the resistivity is 1207 times the transport coupling, λ_tr, over the square of the plasma energy in eV, times 0.98 for how fully 300 K excites the phonons, and times 0.84 for the rest: the current favours the states that scatter least, and the bands change within kT of the Fermi level. The rise with temperature and the value at 77 K are by Ziman's formula, which at 77 K lay 10 to 80% above the full Boltzmann equation in our tests.", "The mean free path isn't scaled to the converged plasma energy, and its convergence with the mesh for the Fermi surface wasn't checked. With an eighth of the points on the mesh for the Fermi surface, the resistivity comes out 2% lower, and the wire's differs by 1%. The full mesh's density of states is within 3% of the converged one. The phonons' own mesh wasn't refined. At q = (0.5, 0, 0) and q = (0.5, 0, 0.5) in the reciprocal axes of the cell that is given, where a distortion would double the primitive cell, the phonons are merely interpolated, so an instability there could be missed."]}, "run_times": {"this_property": ["PBEsol single point, 2 runs (6 atoms): 6 s (100 k-points) and 13 s (1,089 k-points) on 4 vCPUs (Intel Xeon).", "PBEsol relaxation (6 atoms, 448 k-points, 5 steps): 12 s on 4 vCPUs (Intel Xeon).", "PBEsol+SOC DFPT electron–phonon coupling with its ground state, Boltzmann resistivity and Eliashberg equations (6 atoms, 486 k-points, 18-point q-mesh, 9,216-point fine k- and q-mesh): 37 min on 60 vCPUs (Intel Xeon).", "Together these used 37 vCPU-hours."]}}